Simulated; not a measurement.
{"formula": "Ca6Ga5", "space_group": "Immm", "property": "optical response and colour of a metal", "method": {"name": "r²SCAN", "program": "dft", "known_error": "In our tests on 21 metals, its reflectance near 633 nm missed the measured one by 4 percentage points in the median, but by 19 to 28 in copper, TiN and AuAl₂, and in an earlier test by 38 in VN."}, "notes": ["The spectrum is that of independent particles, without local fields or spin–orbit coupling. The free electrons' damping isn't calculated, but taken as 0.1 eV. The transitions between bands are smeared by 0.1 eV, and their lifetimes, which would smooth peaks and dips, are left out.", "A reflectance is a flat surface's at normal incidence, and the colour is that of its mirror reflection in daylight. They and ε are means over polarisations. The film is free-standing and has that mean ε, and the sunlight is AM1.5G. The sphere is far smaller than the wavelength, and a value for a range is a mean over photon energy. The dip is the lowest clear local minimum from 390 to 750 nm, and its place is only rough.", "The lowest plasmon is taken as the first energy at which ε₁ rises through zero with an ε₂ under 2, or under 5 if that zero is sharp. The strongest peak of energy loss can lie far higher. Over 8 eV ε₁ often grazes zero, so the plasmon can be many eV wide, and another zero could have counted. Its energy hasn't been tested against measurement."], "values": {"unscreened_plasma_energy_of_free_electrons_eV": 3.35, "least_unscreened_plasma_energy_over_polarisations_eV": 2.93, "polarisation_of_plasmon_and_onset": "along b", "lowest_plasmon_eV": 11.22, "interband_onset_eV": null, "reflectance_percent": {"450 nm": 52, "550 nm": 48, "633 nm": 61, "650 nm": 63}, "permittivity_at_633_nm": {"ε1": -7.2, "ε2": 8.5}, "dip_in_reflectance": {"wavelength_nm": 530, "reflectance_percent": 47}, "interband_ε2": {"0.5 eV": 74, "0.75 eV": 58, "1 eV": 38, "1.25 eV": 28, "1.5 eV": 15, "2 eV": 8.0, "3 eV": 8.5, "5 eV": 4.2}, "plasmonic_quality_−ε1/ε2_at_633_nm": 0.84, "colour_CIELAB": {"L*": 77, "a*": 8, "b*": 0, "C*": 8}, "sunlight_absorbed_by_an_opaque_piece_percent": 35, "daylight_through_a_10_nm_film_percent": 42, "width_of_hyperbolic_range_eV": 0.0, "absorption_of_a_small_sphere_in_water_um2_per_um3": {"400 to 700 nm": 28, "700 to 1350 nm": 5.4}, "mean_interband_ε2_from_800_to_2500_nm": 41}, "structure": {"cell": {"a": 5.124, "b": 7.347, "c": 15.439}, "sites": [["Ca", "4g", 0, 0.2486, 0], ["Ca", "8l", 0, 0.2495, 0.3364], ["Ga", "2b", 0, 0.5, 0.5], ["Ga", "4i", 0, 0, 0.1719], ["Ga", "4j", 0.5, 0, 0.3284]], "relaxed_in": "r²SCAN", "starting_structure": "a calculated one from the Alexandria database"}, "ground_state": {"method": "r²SCAN", "program": "dft", "energy_above_hull_meV_per_atom": 78, "magnetic_order": "none"}, "notes_on_the_results": {"notes": ["The free electrons' plasma energy is 3.35 eV (3.2 along a, 3.9 along b and 2.9 along c). The plasmon is given for light polarised along b, where the crystal conducts best. With the transitions between bands, the lowest plasmon lies at 11.22 eV, where that polarisation's ε₁ rises through zero and ε₂, with the free electrons' part, is 0.26.", "Up to 8 eV, the mean ε₂ of the transitions between bands has a local peak of 10 at 2.5 eV. For light polarised along b, the ε₂ of the transitions between bands is already over 1 at 0.3 eV, the lowest energy that is looked at, so no onset is given. A clear window, in which it stays under 1 just above the plasmon, is looked for only where the plasmon lies under 5 eV.", "At 633 nm, by axis, ε is −7.4 + 9.2i along a, −3.8 + 7.3i along b and −10 + 9.0i along c. Depending on the polarisation, it reflects 62% along a, 51% along b and 70% along c, a contrast of 19 points.", "The absorption of a small sphere of it in water has no strong, clear peak between 0.5 and 5 eV, but rises to 104 μm² per μm³ by 5 eV. The sphere's plasmon needs ε₁ near −3.5 and a small ε₂.", "From 0.35 eV to 0.78 eV, ε₁ is negative for one polarisation and positive for another. But to count as hyperbolic it has to be larger in size than ε₂ in both, and no such range is 0.05 eV wide. Within that stretch it comes nearest at 0.47 eV, where ε is −2.3 + 71i along a, −136 + 108i along b and 10 + 86i along c."]}, "run_times": {"this_property": ["r²SCAN single point with independent-particle optics (11 atoms, 192 k-points, 96-point k-mesh for the optics, 174 bands, k·p interpolation between the k-points): 2.4 min on 4 vCPUs (AMD EPYC)."]}}